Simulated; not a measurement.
{"formula": "K2PbF4", "space_group": "Pbam", "property": "band gap under pressure", "method": {"name": "r²SCAN, from cells of slightly less and more volume with the shape and atoms relaxed, at 0 K", "program": "dft", "known_error": "In our tests of r²SCAN on nine mostly stiff crystals without moments, the gap's dE/d ln V was on average 1.0 eV from the measured one and its dE/dP 7 meV per GPa, though a soft crystal's error per GPa can be many times that."}, "notes": ["The slopes leave out spin–orbit coupling, which can change them.", "The remaining notes are on the crystal's structure and ground state.", "Without spin–orbit coupling, the gap in r²SCAN of a halide of Tl or Pb is typically about 10% too narrow.", "With spin–orbit coupling a gap in r²SCAN is usually too narrow, so it needn't be nearer the real one than the gap without."], "caution": "Some of these results are doubtful; see the notes after them.", "values": {"gap_slope_with_pressure_meV_per_GPa": 3.9, "gap_slope_with_log_volume_eV": -0.12, "least_direct_gap_slope_with_log_volume_eV": -0.6, "hydrostatic_bulk_modulus_GPa": 30.1}, "structure": {"cell": {"a": 6.491, "b": 10.752, "c": 3.853}, "sites": [["K", "4g", 0.0642, 0.3168, 0], ["Pb", "2b", 0, 0, 0.5], ["F", "4g", 0.2309, 0.0433, 0], ["F", "4h", 0.1539, 0.7953, 0.5]], "relaxed_in": "r²SCAN", "starting_structure": "a calculated one from the Alexandria database"}, "ground_state": {"method": "r²SCAN", "program": "dft", "energy_above_hull_meV_per_atom": 14, "band_gap_eV": 4.22, "band_gap_with_spin_orbit_eV": 3.9, "magnetic_order": "none"}, "notes_on_the_results": {"notes": ["With 2% less and more volume (steps of 0.02 in ln V), and the shape and atoms relaxed, the pressure changes by +0.62 and −0.58 GPa, which is a bulk modulus of 30.1 GPa. Each 1% of volume changes a by 0.22%, b by 0.77% and c by 0.01%.", "The r²SCAN gap changes by +4 meV when squeezed and by −1 meV when stretched, so dE/d ln V is −0.12 eV and dE/dP is 3.9 meV per GPa. The two sides differ, so that slope is rough.", "The least direct gap changes by +13 meV when squeezed and by −11 meV when stretched, so its dE/d ln V is −0.60 eV and its dE/dP is 20.0 meV per GPa.", "A slope of under 1 eV in the volume is within the method's error, so even its sign is unsure."]}, "run_times": {"this_property": ["r²SCAN relaxation in a fixed cell, 6 runs (14 atoms, 144 k-points): from 4 s (1 step) to 21 s (4 steps) on 16 vCPUs, summing to 61 s.", "r²SCAN single point with band energies, 3 runs (14 atoms, 36 k-points, bands at 39 k-points): 10 to 11 s each on 4 vCPUs (AMD EPYC), summing to 31 s.", "Together these used 18 vCPU-minutes."]}}